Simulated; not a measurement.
{"formula": "SrHfRh", "space_group": "P4/nmm", "property": "optical response and colour of a metal", "method": {"name": "r²SCAN", "program": "dft", "known_error": "In our tests on 21 metals, its reflectance near 633 nm missed the measured one by 4 percentage points in the median, but by 19 to 28 in copper, TiN and AuAl₂, and in an earlier test by 38 in VN."}, "notes": ["The spectrum is that of independent particles, without local fields or spin–orbit coupling. The free electrons' damping isn't calculated, but taken as 0.1 eV. The transitions between bands are smeared by 0.1 eV, and their lifetimes, which would smooth peaks and dips, are left out.", "A reflectance is a flat surface's at normal incidence, and the colour is that of its mirror reflection in daylight. They and ε are means over polarisations. The film is free-standing and has that mean ε, and the sunlight is AM1.5G. The sphere is far smaller than the wavelength, and a value for a range is a mean over photon energy. The dip is the lowest clear local minimum from 390 to 750 nm, and its place is only rough.", "The lowest plasmon is taken as the first energy at which ε₁ rises through zero with an ε₂ under 2, or under 5 if that zero is sharp. The strongest peak of energy loss can lie far higher. Over 8 eV ε₁ often grazes zero, so the plasmon can be many eV wide, and another zero could have counted. Its energy hasn't been tested against measurement."], "structure": {"origin_choice": 2, "cell": {"a": 4.51, "c": 8.114}, "sites": [["Sr", "2c", 0.25, 0.25, 0.3463], ["Hf", "2a", 0.75, 0.25, 0], ["Rh", "2c", 0.25, 0.25, 0.8287]], "relaxed_in": "r²SCAN", "starting_structure": "a calculated one from the Alexandria database"}, "values": {"unscreened_plasma_energy_of_free_electrons_eV": 2.91, "least_unscreened_plasma_energy_over_polarisations_eV": 1.65, "polarisation_of_plasmon_and_onset": "across c", "lowest_plasmon_eV": 11.56, "interband_onset_eV": null, "reflectance_percent": {"450 nm": 45, "550 nm": 45, "633 nm": 51, "650 nm": 51}, "permittivity_at_633_nm": {"ε1": 1.4, "ε2": 17}, "dip_in_reflectance": {"wavelength_nm": 520, "reflectance_percent": 39}, "interband_ε2": {"0.5 eV": 27, "0.75 eV": 23, "1 eV": 14, "1.25 eV": 18, "1.5 eV": 20, "2 eV": 16, "3 eV": 9.6, "5 eV": 5.7}, "colour_CIELAB": {"L*": 74, "a*": 7, "b*": 1, "C*": 7}, "sunlight_absorbed_by_an_opaque_piece_percent": 51, "daylight_through_a_10_nm_film_percent": 32, "width_of_hyperbolic_range_eV": 0.0, "absorption_of_a_small_sphere_in_water_um2_per_um3": {"400 to 700 nm": 19, "700 to 1350 nm": 6.0}, "mean_interband_ε2_from_800_to_2500_nm": 20}, "ground_state": {"method": "r²SCAN", "program": "dft", "energy_above_hull_meV_per_atom": 123, "magnetic_order": "none"}, "notes_on_the_results": {"notes": ["The free electrons' plasma energy is 2.91 eV (3.4 across c and 1.6 along c). The plasmon is given for light polarised across c, where the crystal conducts best. That polarisation's ε₁ first rises through zero at 1.02 eV, but with an ε₂ of 15 that is too damped to count as a plasmon. The lowest zero that is sharp, or has little loss, is the plasmon at 11.56 eV. By axis, the lowest plasmons are: none under 8 eV (a zero at 1.02 eV is too damped) across c and 6.82 eV (a zero at 0.26 eV is too damped) along c.", "Up to 8 eV, the mean ε₂ of the transitions between bands has local peaks of 20 at 1.4 eV, 10 at 3.8 eV and 4.0 at 7.4 eV. For light polarised across c, the ε₂ of the transitions between bands is already over 1 at 0.3 eV, the lowest energy that is looked at, so no onset is given. A clear window, in which it stays under 1 just above the plasmon, is looked for only where the plasmon lies under 5 eV.", "At 633 nm, by axis, ε is −2.5 + 14i across c and 9.2 + 22i along c.", "Between 0.5 and 5 eV, a small sphere of it in water absorbs with its most prominent peak at 3.20 eV, where its cross-section for each volume is 39 μm² per μm³ and ε is −2.7 + 5.8i for the polarisation that absorbs most. By 5 eV that cross-section has risen further, to 85. The sphere's plasmon needs ε₁ near −3.5 and a small ε₂.", "From 2.29 eV to 3.39 eV, ε₁ is negative for one polarisation and positive for another, and that is the widest of several such stretches. But to count as hyperbolic it has to be larger in size than ε₂ in both, and no such range is 0.05 eV wide. Within that stretch it comes nearest at 3.28 eV, where ε is 2.5 + 9.0i across c and −1.5 + 5.3i along c."]}, "run_times": {"this_property": ["r²SCAN single point with independent-particle optics (6 atoms, 384 k-points, 192-point k-mesh for the optics, 130 bands, k·p interpolation between the k-points): 1.9 min on 4 vCPUs (Intel Xeon)."]}}